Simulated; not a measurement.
{"formula": "FeIr", "space_group": "Pm-3m", "property": "Mössbauer parameters", "of": {"nucleus": "193Ir"}, "method": {"name": "r²SCAN", "program": "dft", "known_error": "These runs use the DFT code's usual PAW data, as the ground state did."}, "notes": ["The hyperfine field rests on the calculated magnetic order, leaves out its orbital and dipolar parts, which can be as large, and isn't given as a value. It has hardly been tested at this nucleus, and may be several times off.", "Spin–orbit coupling is left out, which can move the gradients at and beside Ir. In our tests it moved some heavy elements' by next to nothing, and Bi's in Bi₂Se₃ by over half.", "The gradients are those of the magnetic state, whose order, uneven filling of the orbitals or slight distortion can give a site a gradient or an asymmetry that the structure's symmetry forbids.", "The remaining notes are on the crystal's structure and ground state.", "r²SCAN can give a metal moments that are too large, or that the real one lacks, and can choose the wrong order."], "structure": {"cell": {"a": 2.99}, "sites": [["Fe", "1a", 0, 0, 0], ["Ir", "1b", 0.5, 0.5, 0.5]], "relaxed_in": "r²SCAN", "starting_structure": "a calculated one from the Open Quantum Materials Database"}, "values": {"sites": {"Ir": {"isomer_shift_mm_per_s": 0.11, "quadrupole_splitting_mm_per_s": -0.01, "contact_hyperfine_field_T": null}}}, "ground_state": {"method": "r²SCAN", "program": "dft", "energy_above_hull_meV_per_atom": 0, "magnetic_order": "antiferromagnetic"}, "notes_on_the_results": {"notes": ["The parameters are for atoms at rest. Velocities are for the γ ray of 73 keV. The splitting has the sign of eQVzz, for the ground level's tabulated quadrupole moment Q of +751 mb (Stone, IAEA, INDC(NDS)-0833, 2021).", "At Ir, a coarser mesh of k-points changes the quadrupole splitting by 0.01 mm/s.", "So its gradient, in 10²¹ V/m², isn't given as a value: Vzz = −0.043 along ⟨100⟩ and η = 0.00.", "At Ir the calculation gives a contact hyperfine field of zero.", "By Löwdin's projections in the DFT code, Ir's d orbitals hold 8.14 electrons, and dxy + dx²−y² − (dxz + dyz)/2 − dz² is 0.00, with z along the axis of Vzz. These counts move charge from anions to cations, so they compare only between sites with like neighbours, and to about 0.03 electron. A positive imbalance makes Vzz more positive, but uneven p orbitals, which aren't counted, often outweigh it.", "The isomer shift is against Ir metal, from the density at the nucleus by a straight line that is fitted to the measured shifts of 7 sites. So few sites make the known error itself unsure, and five of them are complex ions, which we calculated in salts of our own choice.", "The structure's symmetry would allow no gradient at Ir, but the magnetic order, or a distortion too slight to be shown, breaks that symmetry.", "The remaining notes are on the crystal's structure and ground state.", "The crystal's relaxation began in space group Pmma with 4 atoms in the primitive cell, and ended within 0.03 Å of the higher symmetry of space group Pm-3m."]}, "run_times": {"this_property": ["r²SCAN single point with electric field gradients (8 atoms, 3,528 k-points, spin-polarised): 68 s on 16 vCPUs (Intel Xeon).", "r²SCAN single point with electric field gradients on a coarser k-mesh as a check (8 atoms, 1,694 k-points, spin-polarised): 57 s on 16 vCPUs (Intel Xeon).", "r²SCAN single point (8 atoms, 810 k-points, spin-polarised): 29 s on 16 vCPUs (AMD EPYC).", "Together these used 41 vCPU-minutes."]}}